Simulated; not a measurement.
{"formula": "K2AgCu3F12", "space_group": "Cm", "property": "relaxed structure and formation energy", "method": {"name": "r²SCAN", "program": "dft", "known_error": "On oxides and halides in our tests, it missed measured formation enthalpies by 0.07 eV per atom and volumes by 1% on average. Its competing phases and elements may have used any of our builds. Put on one zero, their energies agreed within 0.13 meV per atom in nine of ten, but about one magnetic run in fifty ended in another state."}, "notes": ["The hull is built from a list of measured and predicted phases of these elements, in the same method. Most of those were relaxed by a learned potential and then loosely by DFT, which in a few left the potential's cell as it was.", "In our tests the cohesive energies of 22 transition metals missed by 0.4 eV per atom on average, and a compound carries its elements' errors in proportion.", "The states at the Fermi level are averaged over about 0.1 eV.", "A label such as K1 counts that element's sites, in the structure's order.", "The formation energy is relative to bcc K, fcc Ag, fcc Cu and F₂ molecules.", "Our list of phases has no other structure of this formula, so none was compared.", "Without a U, r²SCAN can turn an insulating oxide or halide with moments into a metal.", "r²SCAN can give a metal moments that are too large, or that the real one lacks, and can choose the wrong order."], "values": {"formation_energy_eV_per_atom": -1.999, "energy_above_hull_meV_per_atom": 8, "cohesive_energy_eV_per_atom": 3.49, "band_gap_eV": 0.0, "states_at_fermi_level_per_eV_per_atom": 0.22, "unenhanced_sommerfeld_coefficient_mJ_per_K2_per_mol_of_atoms": 0.53, "density_g_per_cm3": 3.93, "volume_Å3_per_atom": 14.18, "magnetic_order": "antiferromagnetic", "kind_of_order_is_decided_in_this_method": true, "net_moment_μB_per_formula_unit": 0.0, "dimensions_of_bonding": 3, "is_polar": true, "nearest_neighbours_Å": {"Cu–F": 1.83, "Ag–F": 2.11, "K–F": 2.5}, "neighbours": {"K1": "6 F at 2.51 to 3.00 Å [5 more F at 3.48 to 3.58 Å]", "K2": "6 F (1 at 2.50 and 5 at 2.82 to 3.00 Å) [5 more F at 3.45 to 3.53 Å]", "Ag": "6 F (4 at 2.11, 1 at 2.67 and 1 at 2.72 Å) [4 more F at 3.03 to 3.12 Å]", "Cu1 and Cu2": "6 F at 1.83 to 1.94 Å [CuF₆ octahedron, angles 85 to 96°]", "F1, F4, F5 and F6": "2 Cu at 1.89 to 1.94 Å (140 to 141° apart) and 1 K at 2.81 to 3.00 Å", "F2 and F3": "1 Cu at 1.83 Å, 1 K at 2.50 to 2.51 Å and 1 Ag at 2.67 to 2.72 Å", "F7 and F8": "1 Cu at 1.91 Å, 1 Ag at 2.11 Å (Cu–F–Ag 117 to 120°) and 1 K at 2.86 to 2.91 Å"}, "shortest_distances_of_other_pairs_Å": {"Ag–Cu": 3.43, "Cu–Cu": 3.61, "K–Cu": 3.9}, "lowest_mixture_of_other_formulas": [{"formula": "K3Cu5F15", "space_group": "P4/mbm", "share_of_atoms": 0.639, "formation_energy_eV_per_atom": -2.174, "structure_is_by_analogy": true}, {"formula": "AgCuF5", "space_group": "P-1", "share_of_atoms": 0.194, "formation_energy_eV_per_atom": -1.526, "structure_is_by_analogy": true}, {"formula": "KAgF4", "space_group": "I4/mcm", "share_of_atoms": 0.167, "formation_energy_eV_per_atom": -1.927, "structure_is_from": "the Materials Project"}], "energy_above_that_mixture_meV_per_atom": 8}, "structure": {"cell": {"a": 11.723, "b": 7.315, "c": 7.195, "beta": 124.19}, "sites": [["K", "2a", 0, 0, 0], ["K", "2a", 0.2115, 0, 0.7061], ["Ag", "2a", 0.6035, 0, 0.3535], ["Cu", "2a", 0.6052, 0, 0.8498], ["Cu", "4b", 0.355, 0.25, 0.3493], ["F", "2a", 0.2883, 0, 0.2986], ["F", "2a", 0.4676, 0, 0.8981], ["F", "2a", 0.7427, 0, 0.8004], ["F", "2a", 0.9225, 0, 0.4015], ["F", "4b", 0.0191, 0.3055, 0.6299], ["F", "4b", 0.1911, 0.3044, 0.0671], ["F", "4b", 0.2563, 0.2952, 0.4833], ["F", "4b", 0.4517, 0.2073, 0.2105]], "relaxed_in": "r²SCAN", "before_relaxation": {"source": "a calculated one from the Alexandria database", "space_group": "R-3m", "cell": {"a": 7.394, "c": 17.608}, "sites": [["K", "6c", 0, 0, 0.3751], ["Ag", "3a", 0, 0, 0], ["Cu", "9d", 0.5, 0, 0.5], ["F", "18h", 0.1292, 0.8708, 0.175], ["F", "18h", 0.1545, 0.8455, 0.9416]]}}, "notes_on_the_results": {"notes": ["DFT reaches this structure both by itself and after a learned potential has taken the relaxation's first steps. No distortion of lower symmetry was looked for, except any that an order of spins or orbitals brings, so the crystal may be unstable against one.", "The crystal's relaxation began in space group R-3m with 18 atoms in the primitive cell, and didn't keep that symmetry.", "Through its 6 F, Ag shares corners with 6 Cu. Through its 6 F, each Cu shares corners with 2 Ag and 4 Cu (Cu–F–Cu 140 to 141°). That count leaves out K.", "Its Fermi level lies about 0.5 eV above a gap of about 0.5 eV, with 2 electrons between them for every 36 atoms."]}, "run_times": {"relaxation_and_ground_state": ["The learned potential PET-MAD, first guess at the structure, which DFT may not use (18 atoms): 10 s on 4 vCPUs (Intel Xeon).", "r²SCAN single point, 7 runs (18 atoms): from 7 s (5×5×5 k-mesh, light settings) to 33 s (128 k-points, spin-polarised, light settings) on 4 vCPUs, summing to 2.6 min.", "r²SCAN single point, 19 runs (spin-polarised): from 12 s (18 atoms, 4×4×4 k-mesh, light settings) to 4.9 min (36 atoms, 242 k-points) on 16 vCPUs, summing to 18 min.", "r²SCAN relaxation, 6 runs (spin-polarised): from 11 s (18 atoms, 4×4×4 k-mesh, 6 steps) to 4.2 min (36 atoms, 108 k-points, 12 steps) on 16 vCPUs, summing to 9.8 min.", "r²SCAN single point (36 atoms, 64 k-points, spin-polarised, light settings): 2.9 min on 16 vCPUs (Intel Xeon).", "r²SCAN relaxation, 2 runs (36 atoms, spin-polarised): 32 min (242 k-points, 4 steps) and 44 min (75 k-points, 14 steps) on 16 vCPUs (Intel Xeon).", "r²SCAN single point with band energies (36 atoms, 242 k-points, bands at 149 k-points, spin-polarised): 6.6 min on 16 vCPUs (Intel Xeon).", "Together these used 31 vCPU-hours."]}}